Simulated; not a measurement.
{"formula": "MgNi2O4", "space_group": "I4_1/a", "property": "electric field gradients and quadrupole couplings", "method": {"name": "r²SCAN+U (U = 2.4 eV on Ni)", "program": "our DFT code", "known_error": "In our tests on 74 crystals, none a known magnet or with a U, 83 quadrupole couplings lay typically 10% from the measured ones, but small ones can be far off, and in four salts with nearly degenerate d orbitals Fe's Mössbauer splittings were mostly 1.6 to 3 times too large."}, "notes": ["The gradients are for atoms at rest. Vzz is the tensor's principal value of largest size. A coupling is the size of eQVzz/h, for the isotope's tabulated quadrupole moment Q (Stone, IAEA, INDC(NDS)-0833, 2021).", "The gradient at Ni is less sure than the known error says. In our repeats of gradients over 0.3 × 10²¹ V/m² that passed our other checks, our DFT code's and VASP's sizes differed by over a quarter at 17 of 48 sites of Ni and 12 of 44 of Ir, against 4% of all others.", "The gradients are those of the magnetic state, whose order, uneven filling of the orbitals or slight distortion can give a site a gradient or an asymmetry that the structure's symmetry forbids. Where it makes a site's atoms differ, the largest is given. An NQR line leaves out the hyperfine field of that order, which would split it.", "The remaining notes are on the crystal's structure and ground state.", "In our tests on oxides, the gap in r²SCAN with a U missed measured ones by 0.5 eV on average, and was about as often too wide as too narrow.", "r²SCAN+U can choose the wrong magnetic order, or give one to a crystal that really has none."], "caution": "The crystal's structure or ground state is in some doubt; see the notes after the results.", "values": {"sites": {"Mg": {"Vzz_1e21_V_per_m2": -0.033, "asymmetry": 0.0, "Vzz_axis": "along c", "isotope": "25Mg", "quadrupole_coupling_size_MHz": 0.158, "highest_NQR_line_MHz": 0.047}, "Ni": {"Vzz_1e21_V_per_m2": -4.63, "asymmetry": 0.2, "isotope": "61Ni", "quadrupole_coupling_size_MHz": 18.1, "highest_NQR_line_MHz": 9.13}, "O": {"Vzz_1e21_V_per_m2": -6.01, "asymmetry": 0.73, "isotope": "17O", "quadrupole_coupling_size_MHz": 3.72, "highest_NQR_line_MHz": 1.03}}}, "structure": {"origin_choice": 2, "cell": {"a": 5.872, "c": 8.059}, "sites": [["Mg", "4a", 0, 0.25, 0.125], ["Ni", "8d", 0, 0, 0.5], ["O", "16f", 0.0266, 0.0213, 0.7339]], "relaxed_in": "r²SCAN+U (U = 2.4 eV on Ni)", "starting_structure": "a calculated one from the Materials Project"}, "ground_state": {"method": "r²SCAN+U", "program": "our DFT code", "energy_above_hull_meV_per_atom": 33, "magnetic_order": "ferromagnetic"}, "notes_on_the_results": {"notes": ["The remaining notes are on the crystal's structure and ground state.", "Another structure of this formula, one from our own calculations in space group Imma, lies 30 meV per atom below the crystal.", "The electrons with a U may settle in several states, and this is the lowest that a search found in this cell."]}, "run_times": {"this_property": ["Our DFT code, r²SCAN+U single point with electric field gradients (14 atoms, 7×7×7 k-mesh, spin-polarised): 15 s on 16 vCPUs (AMD EPYC)."]}}